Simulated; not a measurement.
{"formula": "Ti3In2Ga", "space_group": "Cmmm", "property": "magnetic moments under pressure", "method": {"name": "r²SCAN, from cells of slightly less and more volume with the shape and atoms relaxed, at 0 K", "program": "dft", "known_error": "In our tests of r²SCAN on three strongly magnetic metals, the net moment's fall with pressure was within 12% of the measured one in two of them, but three times too small in YFe₂, and in 29 crystals whose d ln m/d ln V was 1 or more, another meta-GGA found no magnetic order in half, and typically differed by a factor of two in the rest."}, "notes": ["The remaining notes are on the crystal's structure and ground state.", "r²SCAN can give a metal moments that are too large, or that the real one lacks, and can choose the wrong order."], "values": {"log_moment_slope_with_log_volume": 5.94, "hydrostatic_bulk_modulus_GPa": 100}, "structure": {"cell": {"a": 4.127, "b": 12.311, "c": 4.23}, "sites": [["Ti", "2a", 0, 0, 0], ["Ti", "4i", 0, 0.337, 0], ["In", "4j", 0, 0.1633, 0.5], ["Ga", "2c", 0.5, 0, 0.5]], "relaxed_in": "r²SCAN", "starting_structure": "a calculated one from the Alexandria database"}, "ground_state": {"method": "r²SCAN", "program": "dft", "energy_above_hull_meV_per_atom": 47, "magnetic_order": "antiferromagnetic"}, "notes_on_the_results": {"notes": ["With 2% less and more volume (steps of 0.02 in ln V), and the shape and atoms relaxed, in the same magnetic order, the pressure changes by +2.08 and −1.93 GPa, which is a bulk modulus of 100 GPa. Each 1% of volume changes a by 0.27%, b by 0.30% and c by 0.42%.", "The integral of the spin density's size, which is 0.38 μB per atom, changes by −13.15% when squeezed and by +10.62% when stretched, so d ln m/d ln V is 5.94."]}, "run_times": {"this_property": ["r²SCAN relaxation in a fixed cell, 8 runs (12 atoms, 400 k-points, spin-polarised): from 15 s to 40 s (both of those: 3 steps) on 16 vCPUs, summing to 3.4 min."]}}